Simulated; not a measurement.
{"formula": "La3WO7", "space_group": "P2_1/m", "property": "electronic permittivity and Born charges", "method": {"name": "HSE06 perturbation theory, with the ions held, on the structure from r²SCAN+U (U = 3 eV on W), in its magnetic order", "program": "dft", "known_error": "In our tests of HSE06 on 15 magnetic insulators, beside four in which it gave no value or didn't finish, the electronic permittivity was typically 6% from the measured one, and no crystal's mean error was much over 10%, except in two compounds of Eu, whose values were 20 and 51% too high, but no tested crystal had a moment on a 4d or 5d metal."}, "notes": ["The indices and the reflectance, at normal incidence, hold well below the gap and above the vibrations, and the polarisability is by Clausius and Mossotti's relation. A single permittivity is a mean over directions, and the single index and the reflectance follow from the mean electronic permittivity. The principal indices are listed lowest first, and the birefringence is their spread.", "Tensors have x along a and y in the plane of a and b, and a Born tensor is that of the atom at its site's listed position, with a row for each direction of the field. An element's sites are numbered in the structure's order.", "The structure's stability wasn't tested in HSE06.", "The values leave out spin–orbit coupling.", "The remaining notes are on the crystal's structure and ground state.", "The gap in r²SCAN+U may be too narrow, but a U on Mo or W can also open a gap in a crystal that is really a metal.", "The magnetic orders were compared without spin–orbit coupling, which is strong on W, and can change which is lowest.", "r²SCAN+U can choose the wrong magnetic order, or give one to a crystal that really has none.", "A U can give moments to a compound with one d electron that really has none, as it does the metal SrVO₃, and VO₂, whose ions really pair.", "With a U, an order of the d orbitals can distort a crystal far more than it really does."], "caution": "The crystal's structure or ground state is in some doubt; see the notes after the results.", "values": {"electronic_permittivity": 4.63, "refractive_index": 2.15, "principal_refractive_indices": [2.09, 2.118, 2.246], "birefringence": 0.156, "reflectance_below_the_gap": 0.134, "electronic_polarisability_Å3_per_formula_unit": 21.4, "electronic_permittivity_tensor": [[4.47, 0, -0.04], [0, 5.04, 0], [-0.04, 0, 4.38]], "born_charges_e": [{"site": "La1", "mean": 4.15, "tensor": [[3.98, 0.06, 0.33], [0.16, 4.65, 0.22], [0.29, 0.09, 3.8]]}, {"site": "La2", "mean": 4.32, "tensor": [[4.65, 0, -0.47], [0, 3.73, 0], [-0.3, 0, 4.59]]}, {"site": "La3", "mean": 4.23, "tensor": [[4.6, 0, -0.28], [0, 4.05, 0], [-0.43, 0, 4.05]]}, {"site": "W", "mean": 6.44, "tensor": [[6.82, 0.22, 0.43], [-0.44, 6.42, -0.7], [0.46, 0.18, 6.07]]}, {"site": "O1", "mean": -2.82, "tensor": [[-2.78, 0, 0.03], [0, -2.57, 0], [0.09, 0, -3.1]]}, {"site": "O2", "mean": -2.77, "tensor": [[-1.79, 0, 0.03], [0, -5.17, 0], [0.02, 0, -1.34]]}, {"site": "O3", "mean": -2.81, "tensor": [[-2.9, 0, -0.08], [0, -2.53, 0], [-0.13, 0, -3.0]]}, {"site": "O4", "mean": -2.73, "tensor": [[-4.29, 0.34, -0.36], [0.37, -2.18, -0.03], [-0.34, 0.05, -1.73]]}, {"site": "O5", "mean": -2.64, "tensor": [[-2.0, -0.03, 0.36], [-0.11, -2.11, 0.26], [0.33, 0.3, -3.81]]}]}, "structure": {"cell": {"a": 6.674, "b": 7.773, "c": 6.779, "beta": 111.59}, "sites": [["La", "2a", 0, 0, 0], ["La", "2e", 0.0828, 0.25, 0.5278], ["La", "2e", 0.5269, 0.25, 0.0772], ["W", "2d", 0.5, 0, 0.5], ["O", "2e", 0.1501, 0.25, 0.8885], ["O", "2e", 0.4281, 0.25, 0.4345], ["O", "2e", 0.9023, 0.25, 0.1631], ["O", "4f", 0.2007, 0.538, 0.4503], ["O", "4f", 0.4269, 0.5329, 0.1839]], "relaxed_in": "r²SCAN+U (U = 3 eV on W)", "starting_structure": "a calculated one from the Alexandria database"}, "ground_state": {"method": "r²SCAN+U", "program": "dft", "energy_above_hull_meV_per_atom": 10, "magnetic_order": "antiferromagnetic"}, "notes_on_the_results": {"notes": ["The remaining notes are on the crystal's structure and ground state.", "The crystal's relaxation began in space group Cmcm with 22 atoms in the primitive cell, and didn't keep that symmetry.", "The lowest calculated mixture of competing phases rests on the fitted energy of W, with which that metal's compounds are usually off by 0.1 eV for each of its atoms, and seldom by over 0.3. Alloys and other metal-rich compounds of W are left out in r²SCAN+U, and one of them might lower the mixture."]}, "run_times": {"this_property": ["HSE06 single point (22 atoms, 16 k-points, spin-polarised): 9.4 min on 16 vCPUs (AMD EPYC).", "HSE06 DFPT permittivity and Born charges with their ground state (22 atoms, 16 k-points, further k-points of its own for the field's response, spin-polarised): 10 min on 32 vCPUs (AMD EPYC).", "Together these used 7.9 vCPU-hours."]}}